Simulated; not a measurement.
{"formula": "NbCoPt2", "space_group": "Pmmn", "property": "magnetic moments under pressure", "method": {"name": "r²SCAN, from cells of slightly less and more volume with the shape and atoms relaxed, at 0 K", "program": "dft", "known_error": "In our tests of r²SCAN on three strongly magnetic metals, the net moment's fall with pressure was within 12% of the measured one in two of them, but three times too small in YFe₂, and in 29 crystals whose d ln m/d ln V was 1 or more, another meta-GGA found no magnetic order in half, and typically differed by a factor of two in the rest."}, "notes": ["The values leave out spin–orbit coupling.", "The remaining notes are on the crystal's structure and ground state.", "r²SCAN can give a metal moments that are too large, or that the real one lacks, and can choose the wrong order."], "values": {"log_moment_slope_with_log_volume": 0.83, "hydrostatic_bulk_modulus_GPa": 242}, "structure": {"origin_choice": 2, "cell": {"a": 4.455, "b": 5.462, "c": 4.838}, "sites": [["Nb", "2a", 0.25, 0.25, 0.1543], ["Co", "2b", 0.25, 0.75, 0.1766], ["Pt", "4e", 0.25, 0.0018, 0.6749]], "relaxed_in": "r²SCAN", "starting_structure": "a calculated one from the Alexandria database"}, "ground_state": {"method": "r²SCAN", "program": "dft", "energy_above_hull_meV_per_atom": 0, "magnetic_order": "antiferromagnetic"}, "notes_on_the_results": {"notes": ["With 2% less and more volume (steps of 0.02 in ln V), and the shape and atoms relaxed, in the same magnetic order, the pressure changes by +5.07 and −4.60 GPa, which is a bulk modulus of 242 GPa. Each 1% of volume changes a by 0.35%, b by 0.34% and c by 0.31%.", "The integral of the spin density's size, which is 0.56 μB per atom, changes by −1.72% when squeezed and by +1.59% when stretched, so d ln m/d ln V is 0.83."]}, "run_times": {"this_property": ["r²SCAN relaxation in a fixed cell, 6 runs (16 atoms, 378 k-points, spin-polarised): from 15 s (1 step) to 73 s (3 steps) on 16 vCPUs, summing to 4.8 min."]}}